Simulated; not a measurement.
{"formula": "Li2CuHgF6", "space_group": "P2_1/c", "property": "effective masses", "method": {"name": "r²SCAN without spin–orbit coupling or phonons, as the bare bands' conductivity masses, averaged over each edge's carriers at 300 K", "program": "The DFT code and BoltzTraP2 26.3.1"}, "notes": ["A carrier's mass is the harmonic mean over directions.", "The distance to the next band is the least at one k-point, among the states within 0.1 eV of the edge.", "The masses are averaged over magnetic domains.", "The moments are held in their order, which a real crystal may have lost at 300 K. Another order, even of nearly the same energy, can halve or double a heavy mass.", "Values are capped at 50 mₑ. A heavier mass is only rough, and the interpolation's noise can make it far too light.", "The remaining notes are on the crystal's structure and ground state.", "r²SCAN can choose the wrong magnetic order, or give one to a crystal that really has none."], "caution": "Some of these results are doubtful; see the notes after them.", "structure": {"cell": {"a": 5.263, "b": 5.318, "c": 9.468, "beta": 119.64}, "sites": [["Li", "4e", 0.2769, 0.0037, 0.7487], ["Cu", "2a", 0, 0, 0], ["Hg", "2d", 0.5, 0, 0.5], ["F", "4e", 0.0345, 0.1869, 0.4154], ["F", "4e", 0.2391, 0.6374, 0.4196], ["F", "4e", 0.4, 0.1579, 0.2504]], "relaxed_in": "r²SCAN", "starting_structure": "a calculated one from the Alexandria database"}, "values": {"electron_mass_mₑ": "over 50", "electron_masses_by_direction_mₑ": {"along b": 40, "at 10° from a": "over 50", "at 10° from the normal to the ab plane": "over 50"}, "electron_density_of_states_mass_mₑ": 18, "effective_density_of_conduction_states_at_300_K_per_cm3": 2e+21, "distance_to_the_next_conduction_band_of_its_spin_eV": 0.0, "hole_mass_mₑ": 32, "hole_masses_by_direction_mₑ": {"at 3° from the normal to the ab plane": 14, "along b": "over 50", "at 3° from a": "over 50"}, "hole_density_of_states_mass_mₑ": 16, "effective_density_of_valence_states_at_300_K_per_cm3": 1.6e+21, "distance_to_the_next_valence_band_of_its_spin_eV": 0.0}, "ground_state": {"method": "r²SCAN", "program": "dft", "energy_above_hull_meV_per_atom": 49, "magnetic_order": "antiferromagnetic"}, "notes_on_the_results": {"notes": ["Electrons: 40.5 mₑ along b, 61 at 10° from a and 160 at 10° from the normal to the ab plane, with a harmonic mean of 63. Their density-of-states mass, with all bands and valleys, is 18.5 mₑ. At the edge's own wavevector, the next band of its spin lies 0.05 eV higher. Among the states within 0.1 eV of the edge, that vertical distance falls to zero.", "Holes: 13.5 mₑ at 3° from the normal to the ab plane, 93 along b and 100 at 3° from a, with a harmonic mean of 31.7. Their density-of-states mass, with all bands and valleys, is 16.2 mₑ. At the edge's own wavevector, the next band of its spin lies 0.04 eV lower. Among the states within 0.1 eV of the edge, that vertical distance falls to zero.", "The gap of these bands, 1.79 eV, is well under HSE06's, 4.09, but HSE06 can overstate the gaps of such compounds, so either may be the nearer.", "The magnetic cell is twice as large as the crystal's primitive cell. That folds the bands, so the next band can be the same one, brought from another wavevector.", "The remaining notes are on the crystal's structure and ground state.", "Without a U, the gap in r²SCAN of a compound with moments on an open d shell can be several times too narrow."], "on_the_method": {"known_error": "We have no test on magnets or on bands as narrow as its electrons' and holes', whose masses depend strongly on the functional, and whose real carriers often hop as small polarons."}}, "run_times": {"this_property": ["r²SCAN single point with band energies, 6 runs (40 atoms, 96 k-points, spin-polarised): from 90 s (bands at 74 k-points) to 3.3 min (bands at 160 k-points) on 16 vCPUs, summing to 14 min.", "BoltzTraP2, band interpolation and Boltzmann transport (40 atoms, 10 bands, 180 irreducible k-points): 5 s on 4 vCPUs (AMD EPYC).", "Together these used 3.7 vCPU-hours."]}}